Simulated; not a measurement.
{"formula": "ZnSiAs2", "space_group": "I-42d", "property": "Seebeck coefficient against doping and temperature", "of": {"carriers": "holes"}, "method": {"name": "Boltzmann equation at a constant relaxation time, on r²SCAN's bands with spin–orbit coupling", "program": "The DFT code and BoltzTraP2 26.3.1", "known_error": "In our only tests with gaps over 1 eV in r²SCAN, on three oxides and TiCoSb, whose gaps reach 2.2 eV, it fell short of all 14 measured coefficients, typically by a third."}, "notes": ["BoltzTraP2 interpolated the bands from 339 k-points that symmetry leaves distinct, and misses further points near the edges by about 1 meV.", "Each mass is that of one parabolic band with as many holes and the same conductivity or Seebeck coefficient.", "The values without an axis are for grains of all orientations side by side.", "While one sign of carrier conducts, the coefficient depends on how the relaxation time changes with energy, and not on its length. The second set of values has scattering in proportion to the density of states, which in doped crystals missed measurements by more, nearly always falling short, and sometimes had the wrong sign.", "Doping only moves the Fermi level in the static crystal's bands, which is crude at 10²¹ per cm³. Phonon drag and polarons are left out, and whether the crystal can be so doped or so heated isn't calculated.", "The remaining notes are on the crystal's structure and ground state.", "The gap in r²SCAN is typically 20 to 30% too narrow, by our tests."], "caution": "Some of these results are doubtful; see the notes after them.", "structure": {"cell": {"a": 5.606, "c": 10.926}, "sites": [["Zn", "4a", 0, 0, 0], ["Si", "4b", 0, 0, 0.5], ["As", "8d", 0.2628, 0.25, 0.125]], "relaxed_in": "r²SCAN", "starting_structure": "a calculated one from the Materials Project"}, "values": {"net_doping_per_cm3": [1e+18, 1e+19, 1e+20, 1e+21], "seebeck_coefficient_microvolt_per_K": {"300 K": [390, 222, 111, 43], "600 K": [554, 361, 196, 83], "900 K": [640, 444, 260, 117]}, "seebeck_coefficient_with_scattering_by_density_of_states_microvolt_per_K": {"300 K": [270, 105, 43, 16], "600 K": [413, 225, 92, 29], "900 K": [503, 309, 144, 45]}, "seebeck_coefficient_by_axis_microvolt_per_K": {"a": {"300 K": [409, 235, 111, 44], "600 K": [559, 365, 195, 83], "900 K": [641, 445, 260, 118]}, "c": {"300 K": [365, 201, 113, 43], "600 K": [544, 354, 197, 82], "900 K": [638, 442, 260, 117]}}, "conductivity_over_relaxation_time_1e18_per_ohm_m_s": {"300 K": [0.078, 0.71, 6.2, 51], "600 K": [0.064, 0.63, 5.9, 50], "900 K": [0.057, 0.57, 5.5, 47]}, "conductivity_over_relaxation_time_by_axis_1e18_per_ohm_m_s": {"a": {"300 K": [0.067, 0.65, 6.1, 49], "600 K": [0.061, 0.6, 5.7, 48], "900 K": [0.055, 0.55, 5.3, 46]}, "c": {"300 K": [0.099, 0.84, 6.4, 55], "600 K": [0.07, 0.69, 6.2, 53], "900 K": [0.062, 0.61, 5.9, 51]}}, "undoped_seebeck_coefficient_microvolt_per_K": {"900 K": -130}, "undoped_seebeck_coefficient_with_scattering_by_density_of_states_microvolt_per_K": {"900 K": 173}, "undoped_seebeck_coefficient_by_axis_microvolt_per_K": {"a": {"900 K": -155}, "c": {"900 K": -82}}, "undoped_conductivity_over_relaxation_time_1e18_per_ohm_m_s": {"900 K": 0.0018}, "undoped_conductivity_over_relaxation_time_by_axis_1e18_per_ohm_m_s": {"a": {"900 K": 0.0018}, "c": {"900 K": 0.0019}}, "undoped_carriers_of_each_sign_per_cm3": {"900 K": 1.4e+16}, "fermi_level_below_the_valence_band_top_eV": {"300 K": [-0.04, 0.03, 0.13, 0.36], "600 K": [-0.17, -0.05, 0.1, 0.35], "900 K": [-0.33, -0.15, 0.05, 0.32]}, "conductivity_mass_in_electron_masses": {"300 K": [0.36, 0.39, 0.45, 0.56], "600 K": [0.44, 0.45, 0.48, 0.57], "900 K": [0.49, 0.49, 0.51, 0.6]}, "seebeck_mass_in_electron_masses": {"300 K": [0.45, 0.54, 0.88, 1.5], "600 K": [0.8, 0.83, 1.0, 1.4], "900 K": [1.0, 1.1, 1.1, 1.5]}, "highest_power_factor_over_relaxation_time_1e10_W_per_m_K2_s": {"300 K": 9.5, "600 K": 34, "900 K": 65}, "doping_at_that_power_factor_per_cm3": {"300 K": 1e+21, "600 K": 1e+21, "900 K": 1e+21}, "seebeck_coefficient_at_that_power_factor_microvolt_per_K": {"300 K": 43, "600 K": 84, "900 K": 117}, "with_a_coefficient_of_at_least_100_microvolt_per_K": {"highest_power_factor_over_relaxation_time_1e10_W_per_m_K2_s": {"300 K": 8.1, "600 K": 33}, "doping_at_that_power_factor_per_cm3": {"300 K": 1e+20, "600 K": 6e+20}, "seebeck_coefficient_at_that_power_factor_microvolt_per_K": {"300 K": 100, "600 K": 101}}, "gap_of_these_bands_eV": 1.37}, "ground_state": {"method": "r²SCAN", "program": "dft", "energy_above_hull_meV_per_atom": 0, "magnetic_order": "none"}, "notes_on_the_results": {"notes": ["The bands have a gap of 1.37 eV, against a gap of 1.43 eV without spin–orbit coupling.", "Within 0.3 eV of their top, the valence bands have maxima at Γ (one valley) and at Γ (one valley, 0.10 eV lower).", "The undoped values hang on the gap, and the coefficient above all on the assumption that electrons and holes have the same relaxation time. At 900 K the two sets disagree even in its sign, so the bands alone don't settle it. At 900 K they hold only for a perfect crystal, since a real one's defects can outnumber so few carriers. At 300 and 600 K the gap is too wide for the sums to give them.", "The highest power factor is sought among the dopings of 10¹⁷ to 10²¹ per cm³ that give the coefficient the carriers' own sign, and leave the Fermi level within 0.5 eV of the gap. At 300 and 900 K it is still rising at one of those limits. At 300 and 600 K its coefficient is under 100 μV/K in size, so the carriers' own conduction of heat would leave a poor thermoelectric."]}, "run_times": {"this_property": ["r²SCAN+SOC single point with band energies, 4 runs (8 atoms, 75 k-points): from 13 s (bands at 30 k-points) to 46 s (bands at 191 k-points) on 16 vCPUs, summing to 1.9 min.", "BoltzTraP2, band interpolation and Boltzmann transport (8 atoms, 16 bands, 339 irreducible k-points): 13 s on 4 vCPUs (Intel Xeon).", "BoltzTraP2, band interpolation and search for valleys (8 atoms, 16 bands, 339 irreducible k-points): 16 s on 4 vCPUs (Intel Xeon).", "Together these used 33 vCPU-minutes."]}}